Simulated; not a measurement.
{"formula": "LaAs3O9", "space_group": "Cmcm", "property": "relaxed structure and formation energy", "method": {"name": "r²SCAN", "program": "dft", "known_error": "On oxides and halides in our tests, it missed measured formation enthalpies by 0.07 eV per atom and volumes by 1% on average. Its competing phases and elements may have used any of our builds. Put on one zero, their energies agreed within 0.13 meV per atom in nine of ten, but about one magnetic run in fifty ended in another state."}, "notes": ["A learned potential took the relaxation's first steps, and DFT finished it. No distortion of lower symmetry was looked for, except any that an order of spins or orbitals brings, so the crystal may be unstable against one.", "The hull is built from a list of measured and predicted phases of these elements, in the same method. Most of those were relaxed by a learned potential and then loosely by DFT, which in a few left the potential's cell as it was.", "A label such as As1 counts that element's sites, in the structure's order.", "The formation energy is relative to double hcp La, black As (not its usual form) and O₂ molecules.", "The gap in r²SCAN is typically 20 to 30% too narrow, by our tests."], "values": {"formation_energy_eV_per_atom": -1.766, "energy_above_hull_meV_per_atom": 89, "cohesive_energy_eV_per_atom": 4.7, "band_gap_eV": 1.8, "gap_is_direct": true, "least_direct_gap_eV": 1.8, "density_g_per_cm3": 5.85, "volume_Å3_per_atom": 11.08, "magnetic_order": "none", "dimensions_of_bonding": 3, "is_polar": false, "nearest_neighbours_Å": {"As–O": 1.77, "La–O": 2.37}, "neighbours": {"La": "7 O (2 at 2.37, 4 at 2.47 and 1 at 2.61 Å) [6 more O at 3.42 to 3.49 Å]", "As1": "6 O (4 at 1.83 and 2 at 1.92 Å) [AsO₆ octahedron, angles 82 to 98°]", "As2": "6 O at 1.77 to 1.86 Å [AsO₆ octahedron, angles 80 to 101°]", "O1 and O4": "2 As at 1.83 to 1.86 Å (132 to 154° apart) and 1 La at 2.47 to 2.61 Å", "O2": "2 As at 1.77 and 1.92 Å (131° apart)", "O3": "2 As at 1.81 and 1.85 Å (100° apart) and 1 La at 2.37 Å"}, "lowest_mixture_of_other_formulas": [{"formula": "As2O5", "space_group": "P2_12_12_1", "share_of_atoms": 0.538, "formation_energy_eV_per_atom": -1.209, "structure_is_from": "the Materials Project"}, {"formula": "LaAsO4", "space_group": "P2_1/c", "share_of_atoms": 0.462, "formation_energy_eV_per_atom": -2.608, "structure_is_from": "the Materials Project"}], "energy_above_that_mixture_meV_per_atom": 89}, "structure": {"cell": {"a": 6.098, "b": 8.327, "c": 11.344}, "sites": [["La", "4c", 0, 0.2527, 0.25], ["As", "4a", 0, 0, 0], ["As", "8f", 0, 0.3845, 0.59], ["O", "4c", 0, 0.566, 0.25], ["O", "8f", 0, 0.1744, 0.6108], ["O", "8f", 0, 0.3956, 0.0694], ["O", "16h", 0.1968, 0.1021, 0.0953]], "relaxed_in": "r²SCAN", "before_relaxation": {"source": "a guess, made by putting other elements into another crystal's structure, and relaxing or resizing it with learned potentials", "space_group": "Cmcm", "cell": {"a": 6.102, "b": 8.358, "c": 11.29}, "sites": [["La", "4c", 0, 0.2536, 0.25], ["As", "4a", 0, 0, 0], ["As", "8f", 0, 0.3841, 0.59], ["O", "4c", 0, 0.5652, 0.25], ["O", "8f", 0, 0.1748, 0.6122], ["O", "8f", 0, 0.3957, 0.0695], ["O", "16h", 0.1968, 0.1013, 0.0953]]}}, "notes_on_the_results": {"notes": ["Through its 7 O, La shares edges with 4 As, and corners with 6 As. Through its 6 O, As1 shares edges with 2 La, and corners with 6 As (As–O–As 131 to 132°). Through its 6 O, As2 shares edges with 1 La and 1 As, and corners with 3 La and 4 As (As–O–As 131 to 154°).", "Another structure of this formula, one built by analogy with a form of LaP₃O₉, in space group C222_1, lies 58 meV per atom below the crystal. That structure has a formation energy of −1.824 eV per atom and 15.6 Å³ per atom, and is listed with 26 atoms in its primitive cell. On its own mesh of k-points, that structure's gap is 4.0 eV in r²SCAN.", "The relaxed crystal is itself among the listed phases, one built by analogy.", "No moments survive from a start with parallel spins.", "The band gap is direct, at Γ."]}, "run_times": {"relaxation_and_ground_state": ["The learned potential PET-MAD, first guess at the structure, which DFT may not use (26 atoms): 16 s on 4 vCPUs (AMD EPYC).", "r²SCAN single point (26 atoms, 30 k-points, spin-polarised): 33 s on 4 vCPUs (Intel Xeon).", "r²SCAN single point (26 atoms, 144 k-points): 10 s on 16 vCPUs (Intel Xeon).", "r²SCAN relaxation (26 atoms, 30 k-points, 6 steps): 13 s on 16 vCPUs (Intel Xeon).", "r²SCAN single point with band energies (26 atoms, 30 k-points, bands at 58 k-points): 6 s on 16 vCPUs (AMD EPYC).", "r²SCAN single point with band energies (26 atoms, 30 k-points, bands at 4 k-points): 13 s on 4 vCPUs (Intel Xeon).", "Together these used 12 vCPU-minutes."]}}